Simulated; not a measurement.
{"property": "binding energies and charge levels of a defect pair", "host": "germanium", "formula": "Ge", "space_group": "Fd-3m", "defect": "Ga on a site of Ge next to Ga on a site of Ge", "symbol": "Ga_Ge–Ga_Ge", "method": "The defects' values and the gaps are calculated by DFT, and not measured. The main ones are the hybrid HSE06's, with r²SCAN's beside them where those were obtained. The program is the DFT code, a plane-wave PAW code, at 420 eV, with one mean-value k-point in each supercell. In every functional the cell is held at r²SCAN's lattice, and the host's sites and the distances between them are r²SCAN's. At each charge r²SCAN relaxed many starts in the small cell (sites, bonds made or broken, spins and random moves), and the best of those in the main cell. HSE06 then relaxed the best few at the charges that might be stable, with further starts where a carrier might settle on one atom. In the main cell the lowest states' energies add r²SCAN's change from that k-point to a 2×2×2 mesh. Charged cells have Kumagai and Oba's correction (Phys. Rev. B 89, 195205), by our own code, with the static permittivity. Band edges are the perfect crystal's in the same functional, a hybrid's from a coarse mesh plus r²SCAN's change to a fine one, and they aren't shifted to the measured gap. A state's change to the 2×2×2 mesh is less sure where it holds a carrier weakly, since r²SCAN then leaves a level partly filled on that mesh. As a check of the size, r²SCAN's lowest structures were relaxed again in the large cell. There is no spin–orbit coupling, dispersion term or vibrational energy. Each run's spin is collinear and fixed. Open shells with no net spin were tried only on dangling bonds in a covalent crystal, or where some moments had turned over by themselves. Holes on separate anions were mostly tried only with parallel spins, so their net spin is undecided.", "known_error": "Against 60 measured levels of pairs, most of them in Si and none a deep one in an oxide, this method's HSE06 missed by 0.09 eV on average and by at most 0.42, so close levels or spins may be in the wrong order, and 14 of the 60 came out metastable or at or beyond a band's edge. Against 18 measured binding energies HSE06 missed by 0.21 eV on average and by at most 0.74, nearly always binding too strongly. Other functionals' values weren't checked against measurements. Levels in wide-gap oxides and nitrides are probably less sure, since they move with the share of exact exchange. The large cell moved about 95% of r²SCAN's levels and bindings by 0.09 eV or less, though it tends to move a layered host's further. Searching 61 defects again, with three times the random moves, found a lower state in HSE06 for 5 of them, by 0.2 to 0.5 eV, and at 7 of 183 stable charges.", "definitions": "The two parts are nearest neighbours of their kinds of site, and an interstitial lies beside its partner or on an atom beside it. A binding energy is the separate parts' energy less the pair's, so it's positive where they attract. At a fixed charge the parts share it in the cheapest way that their counted states allow, which may leave a hole (h⁺) or an electron (e⁻) to the crystal. At a given Fermi level each has its own stable charge, and electrons come and go at that level. A neutral defect is the lowest of its neutral state and its charged ones with their carriers given to the crystal, at the band's edge or self-trapped. Each charge has the lowest sites, shape and spin that were found for it, so a level may join states on unlike sites. Levels are thermodynamic. Stable charges, structures and unlabelled values are HSE06's. A level at or just beyond an edge is of a localised state, and may lie inside the real gap, above all where HSE06's is too narrow. Another functional's values are for the same charges, from its own valence band, and may lie outside its own gap. They're left out where no such state was obtained in it, or its lowest isn't counted. A state isn't counted if a carrier has over 30% of its weight spread on the far half of the atoms, so shallow, hydrogen-like levels are missing, and such a donor or acceptor shows as charged across the gap. Nor is one in which the host breaks down at an extreme charge, by joining its anions with more holes than the parts bring or by further atoms leaving their sites, though most that have a milder charge's shape do count, as do most pairs with v_O at +2. Such states weren't searched in full. A state's energy is its cell's less the perfect cell's, with its electrons exchanged at the valence band's top and no reservoir for its atoms. Its nearest atoms are in Å from its middle. An atom's moment is the spin in its share of the cell, which can be a neighbour's dangling bond's. A small v is a vacancy.", "notes_with_values_in_HSE06_unless_they_name_another_method": [], "band_gap_eV": {"HSE06": 0.75, "r2SCAN": 0.35}, "binding_energies": {"at_fixed_charge": [{"reaction": "Ga_Ge(-1) + Ga_Ge(-1) + 2 h⁺ → Ga_Ge–Ga_Ge(0)", "binding_eV": {"HSE06": -0.27}}, {"reaction": "Ga_Ge(-1) + Ga_Ge(-1) + h⁺ → Ga_Ge–Ga_Ge(-1)", "binding_eV": {"HSE06": -0.32}}, {"reaction": "Ga_Ge(-1) + Ga_Ge(-1) → Ga_Ge–Ga_Ge(-2)", "binding_eV": {"HSE06": -0.53, "r2SCAN": -0.51, "r2SCAN_in_the_large_cell": -0.5}}], "by_fermi_level_in_HSE06": [{"fermi_level": "the valence band's top", "reaction": "Ga_Ge(-1) + Ga_Ge(-1) → Ga_Ge–Ga_Ge(0) + 2 e⁻", "binding_eV": {"HSE06": -0.27}}, {"fermi_level": "mid-gap", "reaction": "Ga_Ge(-1) + Ga_Ge(-1) → Ga_Ge–Ga_Ge(-2)", "binding_eV": {"HSE06": -0.53}}, {"fermi_level": "the conduction band's bottom", "reaction": "Ga_Ge(-1) + Ga_Ge(-1) → Ga_Ge–Ga_Ge(-2)", "binding_eV": {"HSE06": -0.53}}], "between_neutral_defects_in_HSE06": {"binding_eV": {"HSE06": -0.27}, "with_their_carriers_in_the_crystal": ["Ga_Ge(-1)"]}, "further_apart_in_r2SCAN": {"charge": -2, "about": "Some pairings beyond nearest neighbours, on the nearest pair's kinds of site, each relaxed once at its spin, with no search. A negative energy means that it's bound more strongly.", "pairings": [{"sites_apart_Å": 4.01, "energy_above_the_nearest_pair_eV": {"r2SCAN": -0.28}}, {"sites_apart_Å": 4.71, "energy_above_the_nearest_pair_eV": {"r2SCAN": -0.34}}, {"sites_apart_Å": 5.68, "energy_above_the_nearest_pair_eV": {"r2SCAN": -0.36}}]}}, "stable_charges_in_HSE06": [0, -1, -2], "charge_transition_levels": [{"transition": "(0/-1)", "above_valence_band_eV": {"HSE06": 0.04}, "below_conduction_band_in_HSE06_eV": 0.7}, {"transition": "(-1/-2)", "above_valence_band_eV": {"HSE06": 0.22}, "below_conduction_band_in_HSE06_eV": 0.53}], "parts_alone": {"Ga_Ge": {"stable_charges_in_HSE06": [-1], "charge_transition_levels": []}}, "states": [{"method": "HSE06, with r²SCAN's change to the finer mesh in its energy", "charge": 0, "stable_for_fermi_levels_eV": [0.0, 0.04], "net_spin_μB": 0, "structure": "One Ga lies on a 4-fold site of Ge, with 3 Ge at 2.42 to 2.43 Å and 1 Ga at 2.64 Å. One Ga lies on a 4-fold site of Ge, with 3 Ge at 2.42 to 2.43 Å and 1 Ga at 2.64 Å. Those two atoms are 2.64 Å apart.", "energy_eV": {"HSE06": 1025.638}, "of_which_Kumagai_Oba_correction_eV": 0, "nearest_atoms": ["Ga -0.77 -0.77 -0.75", "Ga 0.77 0.77 0.75", "Ge -2.11 -2.11 0.75", "Ge 2.11 2.12 -0.74", "Ge -2.10 0.77 -2.09", "Ge 0.77 -2.10 -2.09", "Ge -0.76 2.10 2.09", "Ge 2.10 -0.76 2.09"]}, {"method": "HSE06, with r²SCAN's change to the finer mesh in its energy", "charge": -1, "stable_for_fermi_levels_eV": [0.04, 0.22], "net_spin_μB": 1, "structure": "One Ga lies on a 4-fold site of Ge, with 3 Ge at 2.43 Å and 1 Ga at 2.52 Å. One Ga lies on a 4-fold site of Ge, with 3 Ge at 2.43 Å and 1 Ga at 2.52 Å. Those two atoms are 2.52 Å apart. Its largest moments, in μB, are 0.16 on Ga and 0.16 on Ga.", "energy_eV": {"HSE06": 1025.681}, "of_which_Kumagai_Oba_correction_eV": 0.094, "nearest_atoms": ["Ga 0.73 0.73 0.73", "Ga -0.73 -0.73 -0.73", "Ge 2.11 2.11 -0.71", "Ge -2.11 -2.11 0.71", "Ge 2.11 -0.73 2.10", "Ge -0.72 2.11 2.10", "Ge -2.11 0.72 -2.10", "Ge 0.72 -2.11 -2.10"]}, {"method": "HSE06, with r²SCAN's change to the finer mesh in its energy", "charge": -2, "stable_for_fermi_levels_eV": [0.22, 0.75], "net_spin_μB": 0, "structure": "One Ga lies on a 4-fold site of Ge, with 1 Ga at 2.39 Å and 3 Ge at 2.43 to 2.44 Å. One Ga lies on a 4-fold site of Ge, with 1 Ga at 2.39 Å and 3 Ge at 2.43 to 2.44 Å. Those two atoms are 2.39 Å apart.", "energy_eV": {"HSE06": 1025.899}, "of_which_Kumagai_Oba_correction_eV": 0.303, "nearest_atoms": ["Ga 0.70 -0.69 0.69", "Ga -0.70 0.69 -0.69", "Ge -2.11 -0.67 -2.12", "Ge 2.11 0.67 2.12", "Ge -2.11 2.12 0.67", "Ge 2.11 -2.12 -0.67", "Ge -0.67 -2.11 2.11", "Ge 0.67 2.11 -2.11"]}], "search": {"charges_tried": [-4, -3, -2, -1, 0, 1, 2], "r2SCAN_relaxations_in_the_small_cell": 189, "r2SCAN_relaxations_in_the_main_cell": 11, "HSE06_relaxations": 3}, "host_crystal": {"lattice": "relaxed in r²SCAN", "primitive_cell_Å": ["0.0000 2.8377 -2.8377", "-2.8373 -2.8377 0.0000", "0.0000 2.8377 2.8377"], "atoms_Å": ["Ge -2.1280 0.7094 -2.1283", "Ge -0.7093 2.1283 2.1283"], "static_permittivity_in_r2SCAN_xx_yy_zz": [17.6, 17.6, 17.6], "supercells": {"small": {"atoms": 64, "nearest_image_Å": 11.3}, "main": {"atoms": 216, "nearest_image_Å": 17.0, "matrix": [[3, 6, 3], [3, 0, 3], [3, 0, -3]], "k_point": [0.23, -0.23, -0.25]}, "large": {"atoms": 440, "nearest_image_Å": 23.7}}}, "run_times": ["search of many r²SCAN relaxations, four at a time, in the small cell, 9 runs (64 atoms): 472 to 1,688 s each on 16 vCPUs (AMD EPYC, Intel Xeon).", "r²SCAN relaxation, in the main cell: 79 s on 32 vCPUs (AMD EPYC).", "r²SCAN relaxation, in the main cell, 14 runs: 6 to 11 s each on one H100.", "HSE06 band edges, in the primitive cell (2 atoms): 10 s on 32 vCPUs (AMD EPYC).", "r²SCAN band edges, in the primitive cell, 2 runs (2 atoms): 6 to 20 s each on 32 vCPUs (AMD EPYC).", "HSE06 relaxation, in the main cell, 4 runs: 16 to 43 s each on one H100.", "r²SCAN single point, in the main cell on 2×2×2 k-points: 239 s on 32 vCPUs (AMD EPYC).", "r²SCAN single point, in the main cell on 2×2×2 k-points, 10 runs: 10 to 19 s each on one H100.", "r²SCAN single point, in the main cell, 3 runs: 5 to 7 s each on one H100.", "r²SCAN relaxation, in the large cell, 4 runs: 14 to 40 s each on one H100."]}